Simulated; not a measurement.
{"material": "amorphous Sn₅₀Si₃₀W₂₀ oxide", "nominal_atomic_percent": {"O": 68.75, "Si": 9.38, "Sn": 15.62, "W": 6.25}, "how_its_cells_were_made": "The learned potential PET-MAD-S 1.6 cooled 6 melts of about 100 atoms (starting temperature 3500 to 4000 K) at 78 to 89 K/ps, with its pressure corrected to DFT's, to 45% of their starting temperature, and then to 300 K in a few ps. VASP, in r²SCAN+rVV10 without spin, then relaxed each glass's atoms and volume at 0 K. Springs kept the hot anions from pairing. So fast a quench leaves more disorder than a real glass has, and the composition may really crystallise or unmix.", "cells": 6, "density": {"method": "The volume that VASP's r²SCAN+rVV10 gave after the learned potential's quench.", "known_error": "It was 4% from the measured density (root mean square) in 45 oxide glasses and dense films.", "g_per_cm3": 5.05}, "thermal_conductivity": {"method": "Calculated by the harmonic theory of Allen and Feldman, in r²SCAN+rVV10 without spin, by our plane-wave PAW DFT code. That relaxed each cell's atoms again at its volume, to 0.003 eV/Å, and found its force constants by perturbation theory, at 500 eV and Γ. They were interpolated to 4×4×4 wavevectors, with the long-ranged forces of the Born charges. A mode's diffusivity sums its couplings to the others by the heat flux, and we gave that sum's delta function a Gaussian's standard deviation of 1.1 to 1.2 meV, which is four spacings of the lower half of the modes. The modes have Bose–Einstein statistics, and the structure is frozen at every temperature. Anharmonicity, the long free paths of sound waves, any electrons' heat and a film's interfaces are left out.", "known_error": "It usually reads low, and it failed its check on films. For about 55 bulk oxide glasses at room temperature, it gave a median 0.8 of the measured value, and 0.65 to 1.1 for eight in ten. About a quarter of those were measured as diffusivities, which we multiplied by our own heat capacities. For 19 oxide and nitride films the median was 0.8 too, but that range was 0.5 to 1.6, and it predicted the changes between one laboratory's films no better than assuming none. In–Zn and In–Ga–Zn oxides read 0.45 to 0.75, and no oxide of Hf or Zr could be checked. Other temperatures are nearly unchecked, and the cold values can be much lower still, as Si₃N₄'s was at 100 K.", "numerical_tests": "In tests on three to fourteen oxide cells each, other k-points, a higher cutoff or HSE06 moved the value at 300 K by under 2%. Twice the atoms moved Al₂O₃'s by 2%, and SiO₂'s by −1 ± 8%. VASP's force constants, with our own sum, agreed within 3% in two cells.", "cautions": ["Some of these results are doubtful; see the notes after them."], "at_300_k_w_per_m_k": 0.516, "its_standard_error_over_the_cells": 0.02, "by_cell_at_300_k_w_per_m_k": {"1": 0.561, "2": 0.529, "3": 0.495, "4": 0.5, "5": 0.561, "6": 0.451}, "thermal_diffusivity_at_300_k_mm2_per_s": 0.257, "by_temperature_w_per_m_k": {"100 K": 0.31, "150 K": 0.395, "200 K": 0.449, "250 K": 0.487, "300 K": 0.516, "400 K": 0.555, "500 K": 0.578, "600 K": 0.593}, "notes_on_the_results": {"cautions": ["In cell 6, some interpolated modes away from Γ are imaginary, and are left out."]}}, "minimum_thermal_conductivity": {"method": "Cahill and Pohl's formula, for comparison, with the speeds of sound from Voigt's averages of VASP's r²SCAN+rVV10 elastic constants. For those a learned potential proposed how the ions follow a strain.", "known_error": "For about 75 oxides and nitrides, the value at 300 K was a median 1.0 times the measured one, and 0.7 to 1.6 for eight in ten. Such cells' Young's moduli average about a fifth under the measured ones, so the speeds are probably a tenth low.", "longitudinal_and_transverse_speeds_km_per_s": [4.13, 2.34], "at_300_k_w_per_m_k": 0.77, "at_high_temperature_w_per_m_k": 0.83}, "thermodynamics": {"method": "Our harmonic sums over the same r²SCAN+rVV10 modes of our DFT code, at constant volume.", "known_error": "They weren't checked against measurements. They leave out anharmonicity, expansion, the glass transition and the configurational entropy.", "heat_capacity_j_per_g_k": {"100 K": 0.17, "150 K": 0.248, "200 K": 0.31, "250 K": 0.359, "300 K": 0.398, "400 K": 0.452, "500 K": 0.485, "600 K": 0.507}, "vibrational_entropy_at_300_k_j_per_k_and_mole_of_atoms": 18.9, "zero_point_energy_mev_per_atom": 80.4}, "vibrations": {"method": "Our sums over the same harmonic r²SCAN+rVV10 modes and Allen–Feldman diffusivities of our DFT code, with the cells pooled. A participation ratio is 1 where all atoms share a mode's energy equally.", "known_error": "They weren't checked against measurements. In four cells of various glasses, VASP's wavenumbers agreed within about 5 cm⁻¹ (root mean square). So small a cell describes the lowest band poorly, and overstates a localised mode's participation ratio.", "columns": ["per cent of the modes", "their mean diffusivity in mm²/s", "per cent of the conductivity at 300 K", "their mean participation ratio at Γ", "per cent of the infrared intensity at Γ, by the Born charges of every cell"], "by_wavenumber_per_cm": {"0 to 100": [10.0, 0.526, 29.0, 0.26, 0.6], "100 to 200": [16.8, 0.341, 30.6, 0.36, 3.7], "200 to 300": [15.2, 0.238, 18.1, 0.36, 6.9], "300 to 400": [12.4, 0.165, 9.2, 0.3, 8.0], "400 to 500": [10.2, 0.116, 4.6, 0.2, 8.8], "500 to 600": [8.7, 0.1, 2.9, 0.16, 9.0], "600 to 700": [6.0, 0.09, 1.4, 0.1, 9.8], "700 to 800": [4.9, 0.117, 1.2, 0.11, 13.3], "800 to 900": [5.1, 0.171, 1.4, 0.12, 15.7], "900 to 1000": [4.9, 0.13, 0.8, 0.1, 11.5], "1000 to 1100": [4.9, 0.122, 0.6, 0.09, 10.5], "1100 to 1200": [0.8, 0.152, 0.1, 0.05, 2.3]}}, "dielectric_response": {"method": "Perturbation theory in r²SCAN+rVV10 by our DFT code, on a shifted 2×2×2 mesh, with the ions' part from the harmonic modes at Γ. One soft mode can dominate that part in a cell, so these are medians over every cell.", "known_error": "These weren't themselves checked against measurements. In 356 oxide cells both constants were a median 2% above those of a method in VASP, whose static constant erred by about 25% against measured oxides. That one was 1.6 to 1.8 times too high for five of nine films with much La or Zr, and only 0.4 to 0.6 of the four highest measured constants, those of Nb₂O₅, SrTa₂O₆, LaLuO₃ and a bismuth borate.", "electronic_dielectric_constant": 3.34, "static_dielectric_constant": 9.7, "mean_born_charges_e": {"O": -1.85, "Si": 3.41, "Sn": 4.08, "W": 4.93}}, "run_times": ["r²SCAN+rVV10 relaxation, perturbation theory with a field and Allen–Feldman sums in our DFT code, 6 runs (99 to 103 atoms): 515 to 737 s each on 16 vCPUs (AMD EPYC)."]}